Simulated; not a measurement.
{"formula": "BP", "space_group": "P6_3mc", "property": "piezoelectric response", "method": {"name": "r²SCAN, from the Berry phases and stresses of strained cells, the Born charges and the vibrations at Γ, at 0 K", "program": "dft", "known_error": "In our tests of r²SCAN on three crystals like wurtzite, d₃₃ was 2 to 20% from the measured one, and a soft crystal's coefficients, or those whose electrons' and atoms' parts largely cancel, can be much further off."}, "notes": ["The coefficients are the independent ones of one domain, in Voigt's notation, with x along a and y in the plane of a and b. e is for a held strain, and d for a free crystal.", "The remaining notes are on the crystal's structure and ground state.", "A real form can lie above another if it is made at high pressure or temperature. DFT can also misrank two forms, as r²SCAN puts rutile above anatase, and hcp Co above bcc.", "The gap in r²SCAN is typically 20 to 30% too narrow, by our tests."], "caution": "Some of these results are doubtful; see the notes after them.", "values": {"largest_longitudinal_e_C_per_m2": 0.33, "largest_longitudinal_d_pC_per_N": 0.7, "largest_shear_d_pC_per_N": 0.9, "size_of_hydrostatic_d_pC_per_N": 0.1, "largest_longitudinal_g_mV_m_per_N": 8.9, "largest_thickness_coupling_k2_percent": 0.3, "largest_shear_thickness_coupling_k2_percent": 0.2, "largest_clamped_film_e31f_C_per_m2": 0.19, "largest_harvesting_figure_GPa": 0.5, "e_C_per_m2": {"e15": 0.1, "e31": 0.14, "e33": -0.33}, "d_pC_per_N": {"d15": 0.7, "d31": 0.3, "d33": -0.7}, "elastic_constants_GPa": {"C11": 427, "C12": 57.5, "C13": 20.3, "C33": 478, "C44": 144}}, "structure": {"cell": {"a": 3.191, "c": 5.295}, "sites": [["B", "2b", "1/3", "2/3", 0], ["P", "2b", "1/3", "2/3", 0.3742]], "relaxed_in": "r²SCAN", "starting_structure": "a calculated one from the Materials Project"}, "ground_state": {"method": "r²SCAN", "program": "dft", "energy_above_hull_meV_per_atom": 14, "magnetic_order": "none"}, "notes_on_the_results": {"notes": ["The longitudinal e is largest in size along c, at −0.33 C/m². Of that, −0.22 comes from the electrons with the atoms held, and −0.11 from the atoms' shifts, which follow the vibration at 806 cm⁻¹ (74% B and 26% P, by kinetic energy).", "A plate's most nearly longitudinal thickness vibration has a coupling k² of up to 0.3%, with the plate's normal along c. Along it, the static permittivity with the cell held is 9.1, and the stiffness against stretching is 478 GPa. A shear thickness vibration's k² is up to 0.2%, with the normal along any direction 36° from c.", "In a film that its substrate holds in the plane, the transverse coefficient e₃₁,f, which is the charge on its faces for a stretch in the plane, is up to 0.19 C/m² in size, with the film's normal along any direction 62° from c. The harvesting figure e₃₁,f²/ε is up to 0.5 GPa, with the normal along any direction 63° from c, where the film's relative permittivity is 8.7.", "In size, the largest longitudinal d is 0.7 pC/N, along c. The largest voltage coefficient g of a plate with electrodes on its faces, which is d over the free crystal's permittivity, both along its normal, is 8.9 mV m/N, along c. The largest shear coefficient of any cut is 0.9 pC/N in size, with the field along any direction 31° from c, and the shear in a plane that contains the field. The hydrostatic coefficient, which is the polarisation that an equal pressure on all sides gives, is 0.1 pC/N in size. For a field along the polar axis, in whichever sense gives the larger result, the least of the three principal strain coefficients is −0.3 pC/N. That is no further from zero than its error of 0.8 pC/N, so its sign isn't settled.", "The remaining notes are on the crystal's structure and ground state.", "The crystal lies 14 meV per atom above another structure of this formula, a measured one (COD 1541726) in space group F-43m."]}, "run_times": {"this_property": ["r²SCAN DFPT Γ-point phonons, permittivity and Born charges with their ground state (4 atoms, 405 k-points, 600-point k-mesh for the field's response in a reduced basis): 21 s on 4 vCPUs (AMD EPYC).", "r²SCAN single point with Berry-phase polarisation, 5 runs (4 atoms, 320 k-points): 2 to 4 s each on 4 vCPUs (AMD EPYC), summing to 14 s.", "Together these used 2.3 vCPU-minutes."]}}